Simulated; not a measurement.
{"reaction": "[Ba(H₂O)₉]²⁺ + Cl⁻ ⇌ [BaCl(H₂O)₇]⁺ + 2 H₂O", "what": "Binding of Cl⁻, to give Ba(II) with 1 × chloride, at a net charge of +1", "ligand": {"name": "chloride", "as_a_neutral_molecule": "HCl", "SMILES_without_its_movable_protons,_and_with_its_donors_numbered": "[Cl-:1]"}, "about": "An equilibrium in water at 25 °C and infinite dilution, of the sort that decides what wet etches, cleans and polishes dissolve and keep in solution. A complex here has one central atom, and is given in its lowest form found, with whatever number of bound waters that has. Ions and ligands are crossed to fill series, so many of these species would really precipitate, polymerise or react further, or form too slowly to be seen, and none of that is considered.", "series": ["Binding of Cl⁻, to give M(II) with 1 × chloride, at a net charge of +1", "Binding of L, with a charge of −1, to give Ba(II) with 1 × L, at a net charge of +1", "Binding of Cl⁻, to give Ba(II) with n × chloride, at a net charge of +2 − n"], "method": {"solvent": "There are two models of the water, both inside a continuum. The fuller one gives each solute 12 explicit outer waters, beyond any that are bound to its centre. The other has no outer waters. The continuum has no hydrogen bonds, and hydrates small or highly charged ions too weakly, so without outer waters a reaction that neutralises charge is often too favourable by many powers of ten.", "structures": "The learned potential OrbMol-v2, with a cheap continuum and corrections from DFT, searched the number of bound waters, the donors, the protons' places, the shape and the conformation. The lowest forms were then relaxed in B3LYP-D4 by PySCF, in C-PCM water with SMD's radii, with def2-SVP on H to F, def2-TZVP on heavier atoms (less the main groups' f functions), and diffuse functions on N, chalcogens and halogens. They were ranked by their free energy in ωB97M-V, the main method, less 8 kJ/mol for each bound water, which is our estimate of its gain from outer waters. The lowest was given outer waters, as were any close second and any likely form with one or two more bound waters, which may last only among outer ones. The lowest of those was then taken, by that method and the potential's vibrations, or by DFT's own where those were in doubt. It's used in every method. The model with no outer waters uses the form from which that cluster was begun, which needn't be its own lowest. Except under its clusters, a species is described below as it is with no outer waters.", "outer_waters": "The learned potential searched about 250 arrangements of the outer waters on that form, and B3LYP-D4 relaxed the whole of the likeliest cluster in which the solute keeps its protons and ligands. Its vibrations are from one-sided differences of DFT's forces, less the potential's estimate of their anharmonic error. A solute X has the chemical potential of X(H₂O)₁₂, less that of (H₂O)₁₂ at a twelfth of the liquid's concentration. One minimum so stands for the liquid's many arrangements. Bound waters may come off as it relaxes, which leaves more than 12 outer ones, and those further ones are subtracted at water's own chemical potential. The solute's conformation isn't searched again among the waters, so it may keep an inner hydrogen bond that they would really open. A free ligand, or an ion with only water's ligands, usually has the mean of two or three independent searches. Any CCSD(T) value with outer waters is ωB97M-V's, plus what CCSD(T) changes in the reaction without them, in which each proton is for this counted as H₃O⁺ less H₂O. There is none if a species has another form among the waters.", "free_energies": "All methods share the terms for nuclear motion: a rigid rotor with B3LYP-D4's unscaled harmonic vibrations, from differences of its forces, with Grimme's free-rotor entropy for modes under about 100 cm⁻¹. Small imaginary wavenumbers, which waters' nearly free turns often give, count as real. The terms include the spin's multiplicity and the symmetry number, which for a complex and its clusters is that of its donors on the nearest ideal polyhedron, halved if it's chiral and its ligand isn't. A linear complex has the whole molecule's, if that is larger. Other forms, conformers and orbital degeneracy aren't counted. Solutes are at 1 mol/L, and water is the pure liquid.", "energies": "Final energies are single points by PySCF, in the def2-TZVPD basis with density fitting, in SMD's continuum of water at 25 °C, with SMD18's radii for Br and I and at least 2 Å for each metal. Elements past Kr have def2's scalar-relativistic core potentials, and there is no other relativity, no spin–orbit coupling and no counterpoise correction. The second continuum is C-PCM, with 1.2 times the van der Waals radii (1.32 Å for H, and at least 2.4 Å for metals) and no surface tensions. The values in a vacuum are on the same structures. There most ions with two or more negative charges don't bind their last electrons, which only the basis holds in. Ba's radius in SMD is set to 2.68 Å, from Mantina and colleagues (doi:10.1021/jp8111556), in place of PySCF's default of 2.49 Å.", "water": "With outer waters, a water molecule's chemical potential is the step from (H₂O)₁₂ to (H₂O)₁₃, by the means of about 16 searches of each. Without them, it's that of one molecule in the continuum, at 55.34 mol/L.", "properties": "Charges, spins and Wiberg's bond orders are of ωB97M-V's orbitals in SMD, in intrinsic atomic orbitals that are built on the free atoms' Hartree–Fock orbitals. The frontier levels are that calculation's too, where the lowest empty one is often a diffuse state, and the dipole is about the centre of mass.", "tests": "Of 464 species that were searched again with twice the starts, 13 came out over 14 kJ/mol lower with outer waters, which is 2.5 powers of ten in a constant, and 13 as much higher. The largest fall was 25 kJ/mol. Of 925 searches of outer waters on ions that had several, 1 ended over 25 kJ/mol above their middle one, or the lower of two. Such a stray is left out, but wouldn't be noticed in a complex with a ligand, which nearly always has only one. In 189 reactions with no outer waters, ωB97M-V/def2-QZVPPD was 2.9 kJ/mol from the main method on average (4.2% of their free energies' mean size). In 189 reactions with no outer waters, ωB97M-V by Psi4 was 0.9 kJ/mol from the main method on average (1.3% of their free energies' mean size).", "runs": "The runs below include those on rival forms, whose warnings needn't apply to the forms that are used."}, "doubts": ["Some of these results are doubtful; see the notes after them."], "results": [{"model": "with 12 outer waters", "equation": "[Ba(H₂O)₉]²⁺ + Cl⁻ ⇌ [BaCl(H₂O)₇]⁺ + 2 H₂O", "known_error": "Against 553 binding constants that were measured, or follow from measured constants, ωB97M-V's values with 12 outer waters were 2.5 powers of ten off on average (50% of their mean size), with a mean error of +1.8. The other methods' average misses were: PBE0-D3(BJ) 3.3, r²SCAN-D4 2.9, CCSD(T) 2.5 (on 131). Between like-charged cases that differ only in the ion or the ligand, the 2741 changes were off by 67% of their measured mean size, and 92% of the 1754 of a power of ten or more had the right sign. Within one oxidation state, the 2708 changes were off by 67% of their measured mean size, and 92% of the 1736 of a power of ten or more had the right sign. The check of ωB97M-V, whose marks were 2 powers of ten, 50% and 85%, was missed. For the 270 with a ligand that we class, like this one, as binding by one donor, the mean error was +0.3, with a standard deviation of 1.9. For the 137 with this case's charges, the mean error was +1.3, with a standard deviation of 2.0. For the 10 with this ion, the mean error was +0.8, with a standard deviation of 3.5. For the 39 with this ligand, the mean error was −1.0, with a standard deviation of 2.0.", "scatter": "Independent searches of one solute's outer waters scatter by about 6 kJ/mol, which here is a standard deviation of about 1.4 in the value.", "log₁₀ K of binding": {"ωB97M-V": -2.2, "PBE0-D3(BJ)": -0.6, "r²SCAN-D4": -1.9}, "agreement": "The 3 methods agree in sign, and span 1.6, or 73% of ωB97M-V's value. They share the structures and the model of the water, whose errors aren't in that spread."}, {"model": "with no outer waters", "equation": "[Ba(H₂O)₉]²⁺ + Cl⁻ ⇌ [BaCl(H₂O)₇]⁺ + 2 H₂O", "known_error": "Against 553 binding constants that were measured, or follow from measured constants, ωB97M-V's values with no outer waters were 9.3 powers of ten off on average (185% of their mean size), with a mean error of +9.3. The other methods' average misses were: PBE0-D3(BJ) 10.0, r²SCAN-D4 10.1, LC-ωPBE-D3(BJ) 10.4, CCSD(T) 9.1 (on 188). Between like-charged cases that differ only in the ion or the ligand, the 2741 changes were off by 121% of their measured mean size, and 93% of the 1754 of a power of ten or more had the right sign. Within one oxidation state, the 2708 changes were off by 120% of their measured mean size, and 93% of the 1736 of a power of ten or more had the right sign. The check of ωB97M-V, whose marks were 2 powers of ten, 50% and 85%, was missed. For the 270 with a ligand that we class, like this one, as binding by one donor, the mean error was +6.9, with a standard deviation of 5.1. For the 137 with this case's charges, the mean error was +7.7, with a standard deviation of 4.2. For the 10 with this ion, the mean error was +4.3, with a standard deviation of 5.2. For the 39 with this ligand, the mean error was +8.3, with a standard deviation of 4.2.", "log₁₀ K of binding": {"ωB97M-V": 5.2, "PBE0-D3(BJ)": 6.2, "r²SCAN-D4": 5.6, "LC-ωPBE-D3(BJ)": 5.9}, "agreement": "The 4 methods agree in sign, and span 1.0, or 19% of ωB97M-V's value. They share the structures and the model of the water, whose errors aren't in that spread.", "in_another_continuum": {"ωB97M-V in C-PCM": 2.2}}], "free_energy's_parts_kJ_per_mol": {"ωB97M-V energy in a vacuum": -638.3, "ωB97M-V SMD solvation": 632.0, "B3LYP-D4 nuclear motion, with spin and symmetry": -23.2, "total with no outer waters": -29.5, "ωB97M-V change to the model with outer waters": 41.9, "total with 12 outer waters": 12.4}, "species": [{"species": "[Ba(H₂O)₉]²⁺", "spin": "singlet", "coordination_number": 9, "shape": "tricapped trigonal prismatic", "bonds_to_the_centre": [{"donor": "H₂O", "B3LYP-D4_lengths_Å": [2.837, 2.84, 2.84, 2.843, 2.843, 2.843, 2.853, 2.855, 2.857], "ωB97M-V_bond_orders": [0.04, 0.04, 0.04, 0.04, 0.04, 0.04, 0.04, 0.04, 0.04]}], "ωB97M-V_charges_e": {"Ba": 1.83, "H₂O, on average": 0.02}, "most_positive_proton": {"on": "O", "ωB97M-V_charge_e": 0.421, "B3LYP-D4_bond_length_Å": 0.969}, "ωB97M-V_levels_eV": {"highest filled": -11.929, "lowest empty": 0.195}, "ωB97M-V_dipole_D": 3.7, "ωB97M-V_SMD_solvation_energy_kJ_per_mol": -777.5, "B3LYP-D4_zero_point_energy_kJ_per_mol": 541.3, "B3LYP-D4_symmetric_stretch_of_the_bonds_to_the_centre_cm⁻¹": 205, "symmetry_number": 6, "searched": {"relaxations by the learned potential": 132, "constitutions ranked by DFT": 6, "forms that DFT began to relax": 6}, "other_forms": [{"form": "[Ba(H₂O)₈]²⁺", "spin": "singlet", "shape": "square antiprismatic", "donors": {"H₂O": 8}, "free_energy_above_it_with_no_outer_waters_kJ_per_mol": {"ωB97M-V": -0.6, "PBE0-D3(BJ)": -3.5, "r²SCAN-D4": 1.4, "LC-ωPBE-D3(BJ)": -4.7}}, {"form": "[Ba(H₂O)₇]²⁺", "spin": "singlet", "shape": "capped trigonal prismatic", "donors": {"H₂O": 7}, "free_energy_above_it_with_no_outer_waters_kJ_per_mol": {"ωB97M-V": 2.5, "PBE0-D3(BJ)": -2.9, "r²SCAN-D4": 5.3, "LC-ωPBE-D3(BJ)": -4.9}}], "forms_compared_with_outer_waters": {"about": "Each is from its own search, and as DFT left it. Their free energies are by ωB97M-V and the learned potential's vibrations, and are unsure by about 10 kJ/mol. ", "forms": [{"form": "[Ba(H₂O)₉]²⁺", "spin": "singlet", "shape": "capped square antiprismatic", "donors": {"H₂O": 9}, "free_energy_kJ_per_mol": 0}, {"form": "[Ba(H₂O)₈]²⁺", "spin": "singlet", "shape": "square antiprismatic", "donors": {"H₂O": 8}, "free_energy_kJ_per_mol": 4}]}, "its_clusters_with_outer_waters": [{"hydrogen_bonds_given_to_the_outer_waters": 17, "hydrogen_bonds_taken_from_them": 6, "ωB97M-V_charge_on_them_e": 0.55, "B3LYP-D4_bonds_to_the_centre_Å": {"H₂O": [2.805, 2.842, 2.847, 2.872, 2.889, 2.909, 2.936, 2.967, 2.967]}, "ωB97M-V_chemical_potential_less_that_with_no_outer_waters_kJ_per_mol": 20.3}, {"hydrogen_bonds_given_to_the_outer_waters": 15, "hydrogen_bonds_taken_from_them": 7, "ωB97M-V_charge_on_them_e": 0.37, "B3LYP-D4_bonds_to_the_centre_Å": {"H₂O": [2.824, 2.869, 2.894, 2.898, 2.91, 2.918, 2.924, 2.926, 2.927]}, "ωB97M-V_chemical_potential_less_that_with_no_outer_waters_kJ_per_mol": 21.2}]}, {"species": "Cl⁻", "spin": "singlet", "ωB97M-V_most_negative_donor's_charge_e": -1.0, "ωB97M-V_levels_eV": {"highest filled": -8.9, "lowest empty": 2.17}, "ωB97M-V_dipole_D": 0.0, "ωB97M-V_SMD_solvation_energy_kJ_per_mol": -269.7, "B3LYP-D4_zero_point_energy_kJ_per_mol": 0.0, "symmetry_number": 1, "its_clusters_with_outer_waters": [{"hydrogen_bonds_given_to_the_outer_waters": 0, "hydrogen_bonds_taken_from_them": 4, "ωB97M-V_charge_on_them_e": -0.25, "ωB97M-V_chemical_potential_less_that_with_no_outer_waters_kJ_per_mol": -32.2}, {"hydrogen_bonds_given_to_the_outer_waters": 0, "hydrogen_bonds_taken_from_them": 4, "ωB97M-V_charge_on_them_e": -0.27, "ωB97M-V_chemical_potential_less_that_with_no_outer_waters_kJ_per_mol": -30.5}, {"hydrogen_bonds_given_to_the_outer_waters": 0, "hydrogen_bonds_taken_from_them": 4, "ωB97M-V_charge_on_them_e": -0.26, "ωB97M-V_chemical_potential_less_that_with_no_outer_waters_kJ_per_mol": -31.9}]}, {"species": "[BaCl(H₂O)₇]⁺", "spin": "singlet", "coordination_number": 8, "shape": "distorted dodecahedral", "bonds_to_the_centre": [{"donor": "Cl", "B3LYP-D4_lengths_Å": [3.202], "ωB97M-V_bond_orders": [0.07]}, {"donor": "H₂O", "B3LYP-D4_lengths_Å": [2.785, 2.789, 2.793, 2.805, 2.806, 2.872, 2.873], "ωB97M-V_bond_orders": [0.04, 0.04, 0.04, 0.04, 0.04, 0.03, 0.03]}], "ωB97M-V_charges_e": {"Ba": 1.82, "Cl": -0.86, "H₂O, on average": 0.01}, "most_positive_proton": {"on": "O", "ωB97M-V_charge_e": 0.425, "B3LYP-D4_bond_length_Å": 0.97}, "ωB97M-V_levels_eV": {"highest filled": -9.803, "lowest empty": 0.251}, "ωB97M-V_dipole_D": 14.42, "ωB97M-V_SMD_solvation_energy_kJ_per_mol": -353.5, "B3LYP-D4_zero_point_energy_kJ_per_mol": 424.6, "symmetry_number": 1, "searched": {"relaxations by the learned potential": 132, "constitutions ranked by DFT": 6, "forms that DFT began to relax": 6}, "other_forms": [{"form": "[BaCl(H₂O)₆]⁺", "spin": "singlet", "shape": "pentagonal bipyramidal", "donors": {"Cl": 1, "H₂O": 6}, "free_energy_above_it_with_no_outer_waters_kJ_per_mol": {"ωB97M-V": 5.7, "PBE0-D3(BJ)": 5.9, "r²SCAN-D4": 8.6, "LC-ωPBE-D3(BJ)": 2.9}}], "B3LYP-D4_harmonic_wavenumbers_cm⁻¹": "26i 4 24 32 34 43 45 47 50 53 62 72 74 76 76 102 107 116 132 144 152 154 160 168 175 181 187 196 200 206 212 233 243 292 299 308 315 323 328 348 519 547 1563 1570 1574 1576 1577 1579 1580 3596 3608 3765 3766 3767 3769 3770 3816 3816 3844 3845 3845 3850 3850", "B3LYP-D4_atoms_Å": "Ba 0.000 0.000 0.000; Cl 0.250 1.049 3.014; O 1.315 -1.718 1.890; O -2.562 1.093 -0.151; O 0.279 1.051 -2.564; O 0.395 -2.189 -1.689; O 2.764 0.417 -0.248; O -1.937 -1.886 0.746; O 0.184 2.839 0.390; H 1.254 -1.040 2.594; H 2.258 -1.935 1.827; H -2.766 2.011 -0.388; H -3.395 0.611 -0.264; H 0.474 0.575 -3.386; H 0.365 1.990 -2.788; H 0.211 -3.107 -1.436; H 1.099 -2.249 -2.354; H 3.362 0.390 0.515; H 3.154 1.073 -0.847; H -2.765 -1.642 1.189; H -1.707 -2.755 1.110; H 0.961 3.346 0.105; H 0.300 2.721 1.356", "forms_compared_with_outer_waters": {"about": "Each is from its own search, and as DFT left it. Their free energies are by ωB97M-V and the learned potential's vibrations, and are unsure by about 10 kJ/mol. ", "forms": [{"form": "[BaCl(H₂O)₇]⁺", "spin": "singlet", "shape": "dodecahedral", "donors": {"Cl": 1, "H₂O": 7}, "free_energy_kJ_per_mol": 0}, {"form": "[BaCl(H₂O)₈]⁺", "spin": "singlet", "shape": "capped square antiprismatic", "donors": {"Cl": 1, "H₂O": 8}}]}, "its_clusters_with_outer_waters": [{"hydrogen_bonds_given_to_the_outer_waters": 13, "hydrogen_bonds_taken_from_them": 8, "ωB97M-V_charge_on_them_e": 0.25, "B3LYP-D4_bonds_to_the_centre_Å": {"Cl": [3.169], "H₂O": [2.832, 2.842, 2.852, 2.872, 2.884, 2.887, 2.918]}, "ωB97M-V_chemical_potential_less_that_with_no_outer_waters_kJ_per_mol": 13.0}], "the_first_cluster's_B3LYP-D4_atoms_Å": "Ba 0.000 0.000 0.000; Cl -0.483 1.130 2.921; O 1.470 -1.768 1.688; O -2.381 0.618 -1.505; O 0.627 0.231 -2.840; O 0.724 -2.537 -1.173; O 2.569 0.862 -0.858; O -2.048 -1.915 0.393; O -0.223 2.809 -0.556; H 1.780 -1.403 2.549; H 2.256 -2.132 1.219; H -2.131 1.234 -2.227; H -2.710 -0.206 -1.928; H 0.252 -0.568 -3.269; H 0.100 0.986 -3.175; H 0.307 -3.241 -0.642; H 0.335 -2.599 -2.076; H 3.416 0.373 -0.687; H 2.349 0.708 -1.796; H -2.777 -1.601 0.986; H -1.630 -2.701 0.812; H 0.648 3.243 -0.397; H -0.863 3.183 0.098; O 4.789 -0.577 -0.293; H 4.339 -1.460 -0.275; H 5.428 -0.627 -1.019; O 2.409 3.524 -0.204; H 2.607 2.595 -0.477; H 2.808 4.083 -0.887; O -2.889 -2.006 -2.184; H -3.727 -2.468 -2.332; H -2.655 -2.143 -1.229; O -1.056 2.459 -3.096; H -1.272 3.227 -3.643; H -0.742 2.804 -2.222; O -2.077 3.425 1.388; H -1.615 2.831 2.018; H -2.825 2.871 1.061; O -0.277 -3.836 1.223; H -0.311 -4.593 1.826; H 0.378 -3.202 1.604; O 3.272 -2.800 -0.132; H 2.465 -2.782 -0.695; H 3.529 -3.746 -0.037; O -4.008 -0.747 1.886; H -4.880 -1.161 1.802; H -4.083 0.112 1.404; O -0.550 -2.201 -3.573; H -1.467 -2.208 -3.202; H -0.564 -2.765 -4.360; O 4.015 -5.432 0.240; H 4.217 -5.910 -0.580; H 3.298 -5.943 0.647; O 2.039 -0.414 4.016; H 1.828 -0.877 4.841; H 1.251 0.146 3.831; O -3.966 1.609 0.436; H -3.462 1.277 -0.353; H -4.813 1.932 0.094"}], "notes_on_the_results": {"doubts": ["[BaCl(H₂O)₇]⁺: In a cluster with outer waters: It has an imaginary wavenumber of 131i cm⁻¹, which was counted as real, so it may not be a minimum."]}, "run_times": ["a search by a learned potential (OrbMol-v2, with a cheap continuum), with single points and forces by B3LYP-D4 in C-PCM water in PySCF, 2 runs (29 to 31 atoms): 337 to 397 s each on 8 vCPUs (AMD EPYC, Intel Xeon).", "relaxation of the likeliest forms by B3LYP-D4 in C-PCM water, in PySCF, 2 runs (29 to 31 atoms): 1,128 to 2,583 s each on 8 vCPUs (AMD EPYC).", "a search by a learned potential (OrbMol-v2, with a cheap continuum), with single points by B3LYP-D4 in C-PCM water in PySCF (3 atoms): 18 s on 8 vCPUs (AMD EPYC).", "relaxation of the likeliest forms by B3LYP-D4 in C-PCM water, in PySCF (3 atoms): 17 s on 4 vCPUs (AMD EPYC).", "vibrations by B3LYP-D4 in C-PCM water, in PySCF (3 atoms): 5 s on 4 vCPUs (AMD EPYC).", "def2-TZVPD single points in PySCF, in four functionals in SMD water, and in ωB97M-V also in C-PCM and a vacuum, 8 runs (1 to 31 atoms): 9 to 1,413 s each on 4 vCPUs (AMD EPYC, Intel Xeon).", "vibrations by B3LYP-D4 in C-PCM water, in PySCF, 5 runs (20 to 28 atoms): 326 to 1,017 s each on 16 vCPUs (AMD EPYC).", "a search of outer waters by a learned potential (OrbMol-v2, with a cheap continuum), 9 runs (37 to 64 atoms): 419 to 1,570 s each on 32 vCPUs (AMD EPYC, Intel Xeon).", "relaxation with outer waters by B3LYP-D4 in C-PCM water, in PySCF, 9 runs (37 to 64 atoms): 310 to 1,693 s each on 16 vCPUs (AMD EPYC, Intel Xeon).", "def2-TZVPD single points in PySCF, in three functionals in SMD water, 6 runs (59 to 64 atoms): 760 to 1,557 s each on 32 vCPUs (AMD EPYC, Intel Xeon).", "vibrations with outer waters by B3LYP-D4 in C-PCM water, in PySCF, 12 runs (37 to 64 atoms): 642 to 4,805 s each on 32 vCPUs (AMD EPYC, Intel Xeon).", "single point by B3LYP-D4 in C-PCM water, in PySCF (1 atoms): 11 s on 4 vCPUs (AMD EPYC).", "def2-TZVPD single points in PySCF, in three functionals in SMD water, 3 runs (37 atoms): 535 to 639 s each on 8 vCPUs (AMD EPYC, Intel Xeon).", "a search for forms with more bound waters by a learned potential (OrbMol-v2, with a cheap continuum), with single points by B3LYP-D4 in C-PCM water in PySCF (26 atoms): 121 s on 8 vCPUs (AMD EPYC)."]}